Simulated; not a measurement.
{"formula": "Mn3Fe3Si2", "space_group": "R3m", "property": "Raman spectrum", "method": {"name": "harmonic modes at Γ, from force constants by displacements in r²SCAN", "program": "The DFT code, with our own scripts for the modes and their symmetries", "known_error": "In our tests on 8 metals, half of 23 measured Raman lines were met within 2.1%, but three were 13 to 15% off."}, "notes": ["Only a few kinds of bond are examined in naming a mode's motion, so it may also stretch others.", "The lines' areas aren't calculated.", "Scattering by magnons is left out.", "The k-points can move a metal's low modes far: in our tests a denser mesh raised one by half in one metal, and made a large imaginary one real in another.", "The remaining notes are on the crystal's structure and ground state.", "r²SCAN puts the magnetic metals Cr, Fe and Co too low in energy beside many of their compounds, so one that has been made can seem unstable, most of all where that element is among its competing phases.", "r²SCAN can give a metal moments that are too large, or that the real one lacks, and can choose the wrong order.", "r²SCAN's large moments on Mn made several metals' volumes over 5% too large in our tests."], "caution": "Some of these results are doubtful; see the notes after them.", "values": {"lines_allowed_by_symmetry": 14, "strongest_line_cm-1": null, "strongest_line_percent_of_area": null, "strongest_line_efficiency_1e-9_per_cm_per_sr": null, "total_efficiency_1e-9_per_cm_per_sr": null, "lines": [{"frequency_cm-1": 132, "symmetry": "E", "kinetic_energy_and_motion": "Fe 58%, Mn 41%"}, {"frequency_cm-1": 152, "symmetry": "E", "kinetic_energy_and_motion": "Mn 48%, Fe 26%, Si 26%"}, {"frequency_cm-1": 204, "symmetry": "A1", "kinetic_energy_and_motion": "Mn 43%, Fe 35%, Si 22%"}, {"frequency_cm-1": 227, "symmetry": "A1", "kinetic_energy_and_motion": "Fe 79%, Mn 20%"}, {"frequency_cm-1": 235, "symmetry": "E", "kinetic_energy_and_motion": "Mn 70%, Fe 30%"}, {"frequency_cm-1": 239, "symmetry": "A1", "kinetic_energy_and_motion": "Fe 47%, Mn 39%; stretches Fe–Si"}, {"frequency_cm-1": 243, "symmetry": "A1", "kinetic_energy_and_motion": "Mn 75%, Fe 19%"}, {"frequency_cm-1": 251, "symmetry": "E", "kinetic_energy_and_motion": "Fe 60%, Si 30%; stretches Fe–Si"}, {"frequency_cm-1": 257, "symmetry": "A1", "kinetic_energy_and_motion": "Fe 59%, Mn 29%"}, {"frequency_cm-1": 288, "symmetry": "E", "kinetic_energy_and_motion": "Fe 62%, Mn 33%"}, {"frequency_cm-1": 305, "symmetry": "A1", "kinetic_energy_and_motion": "Si 72%, Mn 27%; stretches Mn–Si and Fe–Si"}, {"frequency_cm-1": 333, "symmetry": "E", "kinetic_energy_and_motion": "Si 59%, Mn 25%, Fe 15%; stretches Fe–Si and Mn–Si"}, {"frequency_cm-1": 346, "symmetry": "A1", "kinetic_energy_and_motion": "Si 58%, Mn 26%, Fe 16%; stretches Mn–Si and Fe–Si"}, {"frequency_cm-1": 356, "symmetry": "E", "kinetic_energy_and_motion": "Si 65%, Mn 30%; stretches Mn–Si"}], "optical_modes_by_where_symmetry_allows_them": {"Raman and infrared": "7A1 + 7E"}}, "structure": {"cell": {"a": 4.06, "c": 20.027}, "sites": [["Mn", "3a", 0, 0, 0], ["Mn", "3a", 0, 0, 0.2507], ["Mn", "3a", 0, 0, 0.5034], ["Fe", "3a", 0, 0, 0.1233], ["Fe", "3a", 0, 0, 0.6299], ["Fe", "3a", 0, 0, 0.7539], ["Si", "3a", 0, 0, 0.3774], ["Si", "3a", 0, 0, 0.8768]], "relaxed_in": "r²SCAN", "starting_structure": "a calculated one from the Materials Project"}, "ground_state": {"method": "r²SCAN", "program": "dft", "energy_above_hull_meV_per_atom": 73, "magnetic_order": "antiferromagnetic", "kind_of_order_is_decided_in_this_method": false}, "notes_on_the_results": {"notes": ["In r²SCAN the crystal has no gap, so any laser would be in resonance.", "A separate calculation of its harmonic spectrum, by frozen waves, found no imaginary mode at its own wavevectors.", "The remaining notes are on the crystal's structure and ground state.", "The magnetic order is undecided, since the lowest states are too close to rank with confidence."]}, "run_times": {"this_property": ["r²SCAN finite-difference Γ-point phonons with their ground state (16 atoms, 432 k-points, spin-polarised): 40 min on 16 vCPUs (Intel Xeon)."]}}